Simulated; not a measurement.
{"formula": "BiMnO3", "space_group": "C2/c", "property": "the optical frequencies, with the atoms that move in each", "method": {"name": "lattice dynamics at Γ, starting from the crystal as relaxed in LAK", "program": "VASP 6.6.1", "run_in": "LAK", "as_run": ["VASP calculated the vibrations at Γ from displacements in LAK, for the relaxed crystal, in its magnetic order."], "in_general": "The harmonic frequencies at the zone centre of the primitive cell are calculated in the ground state's own method and magnetic order, for a metal or an insulator. They leave out the longitudinal shift, anharmonicity and the rest of the zone, so they can't show that a crystal is stable. Against 15 or more crystals' measurements, r²SCAN's and HSE06's highest frequency was typically 2 or 3% off, more if soft. Our DFT code gives the force constants, or VASP the forces on displaced atoms, from which our own scripts take them. The scripts impose the crystal's symmetry and the acoustic sum rule, and find the modes."}, "notes": ["VASP calculated the vibrations at Γ from displacements in LAK, for the relaxed crystal, in its magnetic order."], "values": {"lowest_optical_vibration_at_Γ_in_cm⁻¹": 50, "highest_vibration_at_Γ_without_the_longitudinal_shift_in_cm⁻¹": 575}, "structure": {"cell": {"a": 9.688, "b": 5.701, "c": 9.99, "beta": 110.7}, "sites": [["Bi", "8f", 0.137, 0.2118, 0.6286], ["Mn", "4c", 0.25, 0.25, 0], ["Mn", "4e", 0, 0.2167, 0.25], ["O", "8f", 0.0996, 0.1745, 0.0821], ["O", "8f", 0.1453, 0.4346, 0.3648], ["O", "8f", 0.1459, 0.0442, 0.837]], "relaxed_in": "LAK", "starting_structure": "a calculated one from the Materials Project"}, "notes_on_the_results": {"notes": ["Optical vibrations at Γ in cm⁻¹, each with the element that has the largest share of its kinetic energy: 50 (77% Bi), 71 (86% Bi), 72 (75% Bi), 73 (91% Bi), 85 (92% Bi), 91 (55% O), 91 (89% Bi), 95 (72% Bi), 97 (96% Bi), 104 (95% Bi), 110 (53% O), 132 (75% O), 137 (35% Mn), 182 (60% O), 182 (61% Mn), 191 (52% O), 203 (60% Mn), 210 (59% Mn), 218 (52% O), 225 (50% O), 231 (49% Mn), 235 (60% O), 243 (83% O), 267 (50% O), 268 (51% O), 273 (81% O), 281 (70% O), 302 (55% O), 308 (85% O), 312 (50% Mn), 322 (69% O), 337 (93% O), 338 (88% O), 345 (75% O), 346 (60% O), 348 (96% O), 371 (58% O), 371 (86% O), 375 (81% O), 396 (99% O), 402 (94% O), 405 (83% O), 424 (96% O), 433 (99% O), 441 (77% O), 447 (99% O), 452 (79% O), 458 (73% O), 471 (89% O), 502 (89% O), 506 (97% O), 516 (92% O), 537 (89% O), 552 (92% O), 556 (99% O), 572 (89% O), 575 (90% O). In a polar crystal these are the transverse frequencies.", "Each element's frequency in cm⁻¹, if one of its atoms moved in every primitive cell, all in step, with the other atoms held, as a root mean square over sites and directions: Bi 116, Mn 289 and O 384. The root mean square of all the frequencies at Γ, with the three acoustic ones as zero, is 329 cm⁻¹."]}, "run_times": {"this_calculation": ["VASP, LAK forces in one displaced cell for Γ phonons, 34 runs (20 atoms, 160 k-points, spin-polarised): 19 to 60 min each on 16 vCPUs, summing to 24 h."]}}